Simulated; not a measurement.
{"formula": "HfZrO4", "space_group": "P2_1", "property": "a dopant's or impurity's charge states, levels and formation energy", "of": {"defect": "interstitial Al"}, "series": ["Guests between the atoms in HfZrO4 (P2_1)", "Al between the atoms in different crystals"], "results": {"r²SCAN": {"method": {"name": "r²SCAN supercell at one k-point, searched from several starting structures in PBEsol, corrected for its size, and set against HSE06's band edges, with the energies of the states that are stable or nearly so from a larger supercell of 192 atoms", "program": "VASP 6.6.1 for the supercells and the alignment of the band edges, and our DFT code for the host's permittivities, gap in HSE06 and competing phases, with our own scripts for the search, the relaxations and the size correction", "known_error": "As it's run here, against 10 measured levels of interstitials (all in Si or Ge), this method was 0.08 eV off on average, or 7% of the gap (18% at worst), where guessing mid-gap is 27% off. Any that it didn't find in the gap (2) count as at its edge. That passed our mark. The tests of the method as it's run here weren't blind: the calculation, and our rules for which values count, were refined after results on those cases had been seen, though nothing was fitted to them. Formation energies were checked only for 8 interstitial 3d metals in Si, and were 0.43 eV (16%) from measured ones on average, and mostly too low.", "formation_energies": "They are VASP's, all raised by 0.07 eV, which is our DFT code's difference from it on single points at a charge of +3, each with its own elements. That is because VASP's PAW files here are lighter."}, "values": {"host_band_gap_in_HSE06_eV": 5.71, "stable_charges": [3, 2, 1, 0, -1], "transition_levels": [{"charges": "+3/+2", "rests_on": "the carrier's orbital in the distorted cell without it, which avoids self-interaction", "above_valence_band_eV": 4.45, "below_conduction_band_eV": 1.26, "kind": "electron localised at the defect"}, {"charges": "+2/+1", "rests_on": "the carrier's orbital in the distorted cell without it, which avoids self-interaction", "above_valence_band_eV": 4.48, "below_conduction_band_eV": 1.23}, {"charges": "+1/0", "above_valence_band_eV": 4.71, "below_conduction_band_eV": 0.99}, {"charges": "0/-1", "above_valence_band_eV": 4.92, "below_conduction_band_eV": 0.79}], "formation_energy_with_fermi_level_at_valence_band_top_eV": {"+3": -8.27, "+2": -3.82, "+1": 0.66, "0": 5.37, "-1": 10.29}, "formation_energy_with_fermi_level_in_mid_gap_eV": 0.29, "growth_for_these_energies": {"favours_the_defect": "most", "chemical_potentials_from_elements_at_0_K_eV": {"Al": -0.49}, "in_equilibrium_with": ["the phases into which the crystal would decompose, in its place", "solid ZrAl₂ from the Materials Project", "solid Al₂O₃ from the Materials Project", "solid ZrO₂ from the Materials Project"]}, "unpaired_electrons": {"+3": 0, "+2": 1, "+1": 0, "0": 1, "-1": 0}, "capture_of_a_carrier": {"charge_before": 2, "captures": "hole", "zero_phonon_line_eV": 4.45, "relaxation_energy_eV": 1.09, "mean_phonon_energy_meV": 61, "huang_rhys_factor": 17.9, "classical_barrier_to_nonradiative_capture_eV": 2.6, "emission_peak_if_radiative_eV": 3.36, "emission_width_at_300_K_eV": 0.67}}, "bader_charges": {"method": "Bader's partition of r²SCAN's density in our DFT code, on VASP's structures and spins, in units of e. They are usually much smaller than formal charges.", "by_the_cell's_charge": {"+3": {"guest": 2.58, "nearest_neighbours": [{"element": "O", "count": 6, "mean_charge": -1.46, "in_the_perfect_crystal": -1.36}]}, "+1": {"guest": 1.92, "nearest_neighbours": [{"element": "O", "count": 5, "mean_charge": -1.48, "in_the_perfect_crystal": -1.36}]}, "0": {"guest": 1.95, "nearest_neighbours": [{"element": "O", "count": 5, "mean_charge": -1.49, "in_the_perfect_crystal": -1.36}]}, "−1": {"guest": 2.0, "nearest_neighbours": [{"element": "O", "count": 5, "mean_charge": -1.49, "in_the_perfect_crystal": -1.35}]}}}, "second_code": {"method": "Our DFT code repeated the stable states in r²SCAN as single points on VASP's structures and spins, with its own PAW files and its own energies of the elements. It then searched each for a lower electronic state, with the spin free and the atoms held. The structures, the band edges, any change in a larger supercell and any hydrogen-like estimate are taken from the first calculation, so those aren't checked. For a localised carrier only the closed shell at its structure was repeated, since its energy is taken from that.", "levels_above_valence_band": {"(+3/+2)": {"VASP_eV": 4.45, "dft_eV": 4.48, "difference_as_percent_of_the_gap": 0.5}, "(+2/+1)": {"VASP_eV": 4.48, "dft_eV": 4.43, "difference_as_percent_of_the_gap": -0.8}, "(+1/0)": {"VASP_eV": 4.71, "dft_eV": 4.75, "difference_as_percent_of_the_gap": 0.6}, "(0/−1)": {"VASP_eV": 4.92, "dft_eV": 4.85, "difference_as_percent_of_the_gap": -1.2}}, "formation_energy_from_the_elements_in_mid_gap": {"VASP_eV": -0.27, "dft_eV": -0.2, "difference_as_percent": 25.8}, "search_by_charge": {"+3": "It found no state more than 0.05 eV lower.", "+1": "It found no state more than 0.05 eV lower.", "0": "It found no state more than 0.05 eV lower.", "−1": "It found no state more than 0.05 eV lower."}}, "g0w0": {"method": "Our DFT code ran G₀W₀ from r²SCAN, without spin–orbit coupling, on the host's own cell, with a k-mesh of 3×3×3, and on the defect's closed shells, with the supercell's 96 sites and one k-point. A closed shell's quasiparticle gives the level with the atoms held, and our own code corrects that for the cell's size, taking its charge as a point. VASP's energy of the relaxation that follows is added where an electron leaves, and subtracted where one arrives. A level that takes several electrons at once is the mean of its steps. These levels weren't converged in the cell's size or checked against measurements, and a d or f level can depend strongly on the functional from which G₀W₀ starts.", "host's_gap_eV": 6.01, "levels": {"(+1/0)": {"r²SCAN's_level_as_percent_of_HSE06's_gap": 83, "G₀W₀'s_level_above_its_valence_band_eV": 5.04, "as_percent_of_its_gap": 84, "steps": [{"from_charge": 1, "to_charge": 0, "G₀W₀'s_level_with_the_atoms_held_eV": 5.69, "r²SCAN's_relaxation_energy_in_the_first_supercell_eV": 0.61, "change_in_a_larger_supercell_eV": -0.04}]}, "(0/−1)": {"r²SCAN's_level_as_percent_of_HSE06's_gap": 86, "G₀W₀'s_level_above_its_valence_band_eV": 5.0, "as_percent_of_its_gap": 83, "steps": [{"from_charge": -1, "to_charge": 0, "G₀W₀'s_level_with_the_atoms_held_eV": 3.78, "r²SCAN's_relaxation_energy_in_the_first_supercell_eV": 1.23, "change_in_a_larger_supercell_eV": -0.01}]}}}}, "HSE06": {"method": {"name": "HSE06 supercell at one k-point, with the atoms relaxed from where r²SCAN left them after a search in PBEsol, and corrected for its size, with r²SCAN's changes of energy in a larger supercell of 192 atoms", "program": "Our DFT code, after the semilocal runs in VASP 6.6.1, with our own scripts for the search, the relaxations and the size correction", "known_error": "As it's run here, against 9 measured levels of interstitials (all in Si or Ge), this method was 0.13 eV off on average, or 12% of the gap (28% at worst), where guessing mid-gap is 26% off. Any that it didn't find in the gap (2) count as at its edge. That missed our pass mark, since it lacked over a fifth of the levels. It gave no value for 1 more. The tests of the method as it's run here weren't blind: the calculation, and our rules for which values count, were refined after results on those cases had been seen, though nothing was fitted to them."}, "values": {"host_band_gap_eV": 5.74, "stable_charges": [3, 2, 1, 0, -1], "transition_levels": [{"charges": "+3/+2", "above_valence_band_eV": 4.5, "below_conduction_band_eV": 1.24}, {"charges": "+2/+1", "above_valence_band_eV": 4.65, "below_conduction_band_eV": 1.09}, {"charges": "+1/0", "above_valence_band_eV": 4.82, "below_conduction_band_eV": 0.92}, {"charges": "0/-1", "above_valence_band_eV": 4.91, "below_conduction_band_eV": 0.83}], "capture_of_a_carrier": {"charge_before": 2, "captures": "hole", "zero_phonon_line_eV": 4.5, "relaxation_energy_eV": 0.95, "mean_phonon_energy_meV": null, "huang_rhys_factor": null, "classical_barrier_to_nonradiative_capture_eV": null, "emission_peak_if_radiative_eV": 3.55, "emission_width_at_300_K_eV": 0.63}}}, "DD-RSH-CAM": {"method": {"name": "DD-RSH-CAM supercell at one k-point, with the atoms relaxed from where r²SCAN left them after a search in PBEsol, and corrected for its size, with r²SCAN's changes of energy in a larger supercell of 192 atoms", "program": "Our DFT code, after the semilocal runs in VASP 6.6.1, with our own scripts for the search, the relaxations and the size correction", "known_error": "As it's run here, against 9 measured levels of interstitials (all in Si or Ge), this method was 0.23 eV off on average, or 20% of the gap (54% at worst), and mostly too high, where guessing mid-gap is 26% off. Any that it didn't find in the gap (2) count as at its edge. That missed our pass mark, since it lacked over a fifth of the levels. It gave no value for 1 more. The tests of the method as it's run here weren't blind: the calculation, and our rules for which values count, were refined after results on those cases had been seen, though nothing was fitted to them."}, "values": {"host_band_gap_eV": 6.72, "stable_charges": [3, 2, 0, -1], "further_charges_may_be_stable": true, "transition_levels": [{"charges": "+3/+2", "above_valence_band_eV": 5.2, "below_conduction_band_eV": 1.52}, {"charges": "+2/0", "above_valence_band_eV": 5.5, "below_conduction_band_eV": 1.22}, {"charges": "0/-1", "above_valence_band_eV": 5.59, "below_conduction_band_eV": 1.14}], "capture_of_a_carrier": {"charge_before": 2, "captures": "hole", "zero_phonon_line_eV": 5.2, "relaxation_energy_eV": 0.99, "mean_phonon_energy_meV": null, "huang_rhys_factor": null, "classical_barrier_to_nonradiative_capture_eV": null, "emission_peak_if_radiative_eV": 4.21, "emission_width_at_300_K_eV": 0.65}}}}, "agreement": "The functionals r²SCAN, HSE06 and DD-RSH-CAM agree that this defect can turn positive (a donor level) or negative (an acceptor level), but not on its charges: in r²SCAN and HSE06 it is stable at a charge of +3, +2, +1, 0 and −1; in DD-RSH-CAM at +3, +2, 0 and −1. A level counts here however deep it is, and needn't dope the crystal. Further charges may be stable in DD-RSH-CAM. Of the levels that can be compared, (0/−1) differs most: r²SCAN, HSE06 and DD-RSH-CAM put it 86%, 86% and 83% of the way up their gaps, and differ by 3% of the gap. These results aren't independent: the hybrids start from r²SCAN's structures and spins, or from each other's, and try no other charge, and r²SCAN takes HSE06's band edges.", "formation_energy_from_the_elements_in_mid_gap": {"about": "The guest comes from its element at 0 K, and any atom that it replaces returns to its own, so no compound limits their chemical potentials. The Fermi level is in the middle of HSE06's gap, and each method has its own lowest charge there. The elements have r²SCAN's structures and magnetic orders in each method, but for weak moments and moves worth under 0.05 eV, and any change that r²SCAN found in a larger supercell is added in each. Unless it's noted otherwise, the r²SCAN and rev-vdW-DF2 values are VASP's, shifted by our DFT code's difference from it on single points in r²SCAN. The HSE06 value comes from the same code and supercells as its levels, with no dispersion forces. The rev-vdW-DF2 value comes from single points in VASP on r²SCAN's structures and spins, at each charge within 0.5 eV of the lowest in r²SCAN. HSE06's and rev-vdW-DF2's formation energies haven't been checked against measurements.", "r²SCAN": {"program": "VASP, shifted towards our DFT code", "charge": 3, "energy_eV": -0.2}, "HSE06": {"program": "our DFT code", "charge": 3, "energy_eV": -0.39, "by_charge_with_fermi_level_at_valence_band_top_eV": {"+3": -8.99, "+2": -4.49, "+1": 0.16, "0": 4.97, "−1": 9.88}}, "rev-vdW-DF2": {"program": "VASP, shifted towards our DFT code", "charge": 3, "energy_eV": 0.34}, "agreement": {"on_the_sign": "they disagree", "spread_eV": 0.73, "spread_as_percent_of_the_mean_size": 235}}, "explaining_quantities": {"about": "These are for the first supercell, and the charges that came out stable, except those whose energy is only an estimate. Each functional relaxes from the last one's structure, and stops once it's predicted to gain under 8 meV more (16 in r²SCAN, after its first step), so distances may be a few hundredths of an Å off its own minimum, or still the last one's. One k-point can split bonds that should be equal, by as much as 6% for a soft centre in a narrow gap, and so a splitting of that size doesn't show a real distortion. A guest's move off its site may be false too. Orbitals are Kohn–Sham ones at the supercell's one k-point, which misses the band edges, and count from that functional's own valence-band top with no correction for the cell's charge, so they aren't transition levels. The nearest atoms needn't all be bonded.", "host_band_edges_on_r²SCAN's_structure_with_the_mean_potentials_aligned": {"r²SCAN": {"valence_band_top_eV": 0.0, "conduction_band_bottom_eV": 4.57}, "HSE06": {"valence_band_top_eV": -0.73, "conduction_band_bottom_eV": 4.98}}, "host_static_permittivity_in_r²SCAN_principal_values": [20.5, 24.6, 25.8], "r²SCAN": {"moments_and_shares": "within VASP's atomic spheres", "by_charge": {"+3": {"nearest_atoms_Å": {"O": [1.81, 1.87, 1.87, 1.88, 1.89, 1.97]}, "largest_move_of_a_host_atom_Å": 0.77, "the_cell's_moment_μB": 0, "highest_filled_orbital": {"eV": -0.07, "percent_on_the_guest": 0}, "lowest_empty_orbital": {"eV": 4.55, "percent_on_the_guest": 0}}, "+2": {"nearest_atoms_Å": {"O": [1.82, 1.85, 1.86, 1.9, 1.94, 1.98]}, "largest_move_of_a_host_atom_Å": 0.76, "percent_of_the_trapped_carrier_on_the_guest": 0}, "+1": {"nearest_atoms_Å": {"O": [1.8, 1.9, 1.91, 1.93, 1.96]}, "largest_move_of_a_host_atom_Å": 0.36, "the_cell's_moment_μB": 0, "highest_filled_orbital": {"eV": 2.9, "percent_on_the_guest": 9}, "lowest_empty_orbital": {"eV": 4.42, "percent_on_the_guest": 0}}, "0": {"nearest_atoms_Å": {"O": [1.82, 1.89, 1.9, 1.94, 1.99]}, "largest_move_of_a_host_atom_Å": 0.36, "the_cell's_moment_μB": 1, "moment_on_the_guest_μB": 0.02, "highest_filled_orbital": {"eV": 3.68, "percent_on_the_guest": 2}, "lowest_empty_orbital": {"eV": 4.49, "percent_on_the_guest": 0}}, "-1": {"nearest_atoms_Å": {"O": [1.83, 1.85, 1.89, 1.91, 1.98]}, "largest_move_of_a_host_atom_Å": 0.63, "the_cell's_moment_μB": 0, "highest_filled_orbital": {"eV": 3.25, "percent_on_the_guest": 0}, "lowest_empty_orbital": {"eV": 4.52, "percent_on_the_guest": 0}}}}, "HSE06": {"moments_and_shares": "Hirshfeld's and Voronoi's, in our DFT code", "by_charge": {"+3": {"nearest_atoms_Å": {"O": [1.8, 1.87, 1.88, 1.89, 1.89, 1.97]}, "largest_move_of_a_host_atom_Å": 0.78, "the_cell's_moment_μB": 0, "highest_filled_orbital": {"eV": -0.08, "percent_on_the_guest": 0}, "lowest_empty_orbital": {"eV": 5.73, "percent_on_the_guest": 0}}, "+2": {"nearest_atoms_Å": {"O": [1.83, 1.85, 1.87, 1.88, 1.89, 1.96]}, "largest_move_of_a_host_atom_Å": 0.86, "the_cell's_moment_μB": 1, "moment_on_the_guest_μB": 0.01, "highest_filled_orbital": {"eV": 4.07, "percent_on_the_guest": 0}, "lowest_empty_orbital": {"eV": 5.7, "percent_on_the_guest": 0}}, "+1": {"nearest_atoms_Å": {"O": [1.8, 1.9, 1.92, 1.92, 1.97]}, "largest_move_of_a_host_atom_Å": 0.36, "the_cell's_moment_μB": 0, "highest_filled_orbital": {"eV": 3.37, "percent_on_the_guest": 21}, "lowest_empty_orbital": {"eV": 5.59, "percent_on_the_guest": 2}}, "0": {"nearest_atoms_Å": {"O": [1.81, 1.88, 1.9, 1.94, 2.02]}, "largest_move_of_a_host_atom_Å": 0.37, "the_cell's_moment_μB": 1, "moment_on_the_guest_μB": 0.06, "highest_filled_orbital": {"eV": 4.12, "percent_on_the_guest": 6}, "lowest_empty_orbital": {"eV": 5.68, "percent_on_the_guest": 1}}, "-1": {"nearest_atoms_Å": {"O": [1.83, 1.85, 1.89, 1.91, 1.96]}, "largest_move_of_a_host_atom_Å": 0.62, "the_cell's_moment_μB": 0, "highest_filled_orbital": {"eV": 3.78, "percent_on_the_guest": 1}, "lowest_empty_orbital": {"eV": 5.7, "percent_on_the_guest": 0}}}}, "DD-RSH-CAM": {"moments_and_shares": "Hirshfeld's and Voronoi's, in our DFT code", "by_charge": {"+3": {"nearest_atoms_Å": {"O": [1.8, 1.86, 1.87, 1.87, 1.88, 1.95]}, "largest_move_of_a_host_atom_Å": 0.77, "the_cell's_moment_μB": 0, "highest_filled_orbital": {"eV": -0.07, "percent_on_the_guest": 0}, "lowest_empty_orbital": {"eV": 6.75, "percent_on_the_guest": 0}}, "+2": {"nearest_atoms_Å": {"O": [1.82, 1.84, 1.86, 1.87, 1.89, 1.94]}, "largest_move_of_a_host_atom_Å": 0.85, "the_cell's_moment_μB": 1, "moment_on_the_guest_μB": 0.0, "highest_filled_orbital": {"eV": 4.45, "percent_on_the_guest": 0}, "lowest_empty_orbital": {"eV": 6.7, "percent_on_the_guest": 0}}, "0": {"nearest_atoms_Å": {"O": [1.81, 1.87, 1.88, 1.92, 2.03]}, "largest_move_of_a_host_atom_Å": 0.39, "the_cell's_moment_μB": 1, "moment_on_the_guest_μB": 0.07, "highest_filled_orbital": {"eV": 4.33, "percent_on_the_guest": 7}, "lowest_empty_orbital": {"eV": 6.67, "percent_on_the_guest": 1}}, "-1": {"nearest_atoms_Å": {"O": [1.82, 1.84, 1.88, 1.91, 1.94]}, "largest_move_of_a_host_atom_Å": 0.61, "the_cell's_moment_μB": 0, "highest_filled_orbital": {"eV": 4.21, "percent_on_the_guest": 1}, "lowest_empty_orbital": {"eV": 6.7, "percent_on_the_guest": 0}}}}}, "structure": {"host": {"relaxed_in": "r²SCAN", "relaxed_by": "our DFT code", "cell": {"a": 5.051, "b": 5.078, "c": 5.266, "beta": 90.03}, "sites": [["Hf", "2a", 0.2324, 0, 0.032], ["Zr", "2a", 0.234, 0.501, 0.4687], ["O", "2a", 0.0368, 0.2497, 0.7328], ["O", "2a", 0.0386, 0.7501, 0.7708], ["O", "2a", 0.428, 0.1385, 0.3663], ["O", "2a", 0.4337, 0.6431, 0.1328]], "starting_structure": "an ordered model of a disordered alloy, made by putting other elements into a structure from the Materials Project or the Crystallography Open Database and relaxing it with the learned potential PET-OMat"}, "defect_in_r²SCAN": {"supercell_vectors_Å": [[-0.005, 0.0, 10.532], [10.099, 0.0, 5.265], [-0.002, 10.155, 5.266]], "the_16_nearest_atoms_from_the_guest_by_charge_Å": {"+3": [["O", -0.86, 0.97, -1.26], ["O", 1.15, -0.95, 1.13], ["O", 1.15, 1.4, 0.46], ["O", -1.3, -1.37, 0.03], ["O", 1.1, -0.84, -1.29], ["O", -1.3, 0.79, 1.26], ["Zr", 0.21, 0.21, 2.65], ["Hf", -2.67, 0.25, -0.49], ["Hf", 2.74, 0.21, -0.45], ["Hf", 0.04, -2.68, -0.8], ["Hf", 0.27, 2.84, -0.84], ["O", 1.58, 1.48, -2.07], ["Zr", 0.2, 0.15, -3.09], ["O", -0.79, -1.74, -2.55], ["O", -0.83, -1.6, 2.88], ["O", -1.4, 3.5, 0.09]], "+2": [["O", -0.85, 0.91, -1.33], ["O", 1.18, -0.99, 1.03], ["O", 1.2, 1.39, 0.3], ["O", -1.28, -1.4, -0.04], ["O", -1.33, 0.76, 1.19], ["O", 1.1, -0.88, -1.39], ["Zr", 0.18, 0.02, 2.67], ["Hf", -2.67, 0.19, -0.57], ["Hf", 2.73, 0.13, -0.53], ["Hf", 0.07, -2.67, -0.89], ["Hf", 0.26, 2.79, -0.93], ["O", 1.54, 1.43, -2.21], ["Zr", 0.19, 0.11, -3.18], ["O", -0.79, -1.79, -2.65], ["O", -0.81, -1.8, 2.75], ["O", -1.43, 3.41, 0.01]], "+1": [["O", -0.85, 1.05, -1.19], ["O", 1.2, 1.32, 0.65], ["O", -1.18, -1.5, 0.07], ["O", -1.22, 0.66, 1.34], ["O", 1.33, -1.11, 0.92], ["Hf", -2.6, 0.15, -0.44], ["Zr", 0.44, 0.13, 2.6], ["Hf", 0.54, -2.45, -0.85], ["Hf", 2.74, 0.06, -0.44], ["Zr", 0.44, 0.0, -2.87], ["Hf", 0.43, 2.81, -0.74], ["O", 1.75, 1.42, -1.88], ["O", 2.1, -1.31, -1.88], ["O", -0.51, -1.82, -2.53], ["O", -0.55, -1.73, 2.87], ["O", -1.24, 3.42, 0.22]], "0": [["O", -0.83, 1.01, -1.26], ["O", 1.23, 1.32, 0.54], ["O", -1.17, -1.5, 0.02], ["O", -1.3, 0.71, 1.25], ["O", 1.39, -1.18, 0.8], ["Zr", 0.43, 0.02, 2.52], ["Hf", -2.59, 0.14, -0.5], ["Hf", 0.54, -2.45, -0.92], ["Hf", 2.73, 0.03, -0.53], ["Hf", 0.42, 2.78, -0.82], ["Zr", 0.43, -0.02, -2.95], ["O", 1.75, 1.39, -1.98], ["O", 2.1, -1.33, -1.98], ["O", -0.52, -1.85, -2.6], ["O", -0.55, -1.81, 2.79], ["O", -1.25, 3.4, 0.12]], "-1": [["O", -0.83, 0.93, 1.34], ["O", -1.22, 0.66, -1.23], ["O", 1.25, 1.36, -0.4], ["O", 1.28, -1.13, -0.87], ["O", -1.25, -1.53, 0.02], ["Zr", 0.48, -2.43, 0.96], ["Zr", -2.62, 0.07, 0.61], ["Hf", 0.25, -0.1, -2.7], ["Zr", 2.66, 0.01, 0.6], ["Zr", 0.33, 2.78, 0.92], ["O", 1.68, 1.35, 2.14], ["Hf", 0.4, -0.04, 3.04], ["O", 2.01, -1.34, 2.09], ["O", -0.64, -1.79, 2.68], ["O", -0.66, -1.97, -2.62], ["O", -1.36, 3.27, -0.07]]}}}, "notes": {"on all the methods": ["Charges from +3 to −1 were calculated, in a supercell of 96 atoms whose images lie 10.5 Å apart. There, at one mean-value k-point, away from Γ, VASP relaxed 104 defect structures with PBEsol, and then, with r²SCAN, the best at each charge that the defect held. A relaxation stops, often at its first step in the second functional, once it is predicted to gain under 4 meV more in the first or 8 meV in the second (16 after its first step), and that gain is counted. One that runs out of steps may have up to 50 meV left. The size correction (after Kumagai and Oba) uses a static permittivity of 20 to 26 by axis. Of the structures in PBEsol, 52 began from random places, at charges of +3, +2, +1, 0 and −1, and one of these came to no usable end. Where PBEsol left other forms near the best there, the lowest few were relaxed in r²SCAN too. Last, six in PBEsol began from the best structure of a nearby charge. That stage, with its finds carried to nearby charges, lowered the first supercell's own state by 0.45 eV at +2. Since the first supercell's size can decide between close structures, one more of them, at a charge of +3, was relaxed in r²SCAN in a larger one too. No clearly lower state came of that.", "Only its likeliest places and some random ones were calculated, so a lower one may have been missed.", "A guest that takes a host atom's site, and leaves that atom between the others, can count as this defect too, but the search often misses such forms. The values aren't compared with those of the two as separate defects, which may cost less.", "Only the nearest neighbours are listed, so longer bonds may be left out.", "Every value leaves out spin–orbit coupling, which in r²SCAN narrows the host's gap by 0.03 eV (1%).", "The host was relaxed with its symmetry kept. On a coarser k-mesh that both codes took, VASP's gap with the supercell's PAW files differs from our DFT code's in HSE06 by −0.027 eV (−0.5%), and in DD-RSH-CAM by −0.045 eV (−0.7%). The conduction-band bottom is set by our DFT code's gap, so depths below it from VASP's cells would change by as much against VASP's own.", "DD-RSH-CAM's share of exact exchange comes from the electronic permittivity in r²SCAN, and wasn't made self-consistent. Fitted to the screening in the random-phase approximation on r²SCAN's bands, its inverse range is 1.51 Å⁻¹.", "The search can still miss a lower structure. In 91 settled defects of a random sample, twelve further random starting structures at each charge that they held lowered the least energy at some Fermi level by over 0.1 eV in 11, in r²SCAN's first supercell. The median of those falls was 0.4 eV (17% of the gap), and the largest 1.9 eV. Counting unstable charges too, 27 of 424 states fell by over 0.1 eV. This record's values include no such further random structures.", "At a charge of +2, the stage with random starts replaced the search's earlier state, for a gain of under 0.5 eV. That earlier state didn't go on to any larger supercell or hybrid, where it could be the lower. ", "To scale any error here, 0.1 eV is 1.8% of this crystal's gap in HSE06. The tests and other runs of ours that the methods' notes cite mostly used earlier builds of the programs."], "on r²SCAN": ["Aligned by the mean electrostatic potential, HSE06's valence-band top lies 0.73 eV below r²SCAN's, and its conduction-band bottom 0.41 eV above r²SCAN's, whose gap is 4.57 eV with the supercell's settings. Unless it is said below, a deep level stays put while those edges move, so its depth changes by that edge's shift.", "With r²SCAN, VASP also relaxed the states that are stable or nearly so in a larger supercell, of 192 atoms whose images lie 14.3 Å apart, and corrected them likewise. That changed their energies by +0.25 eV at +3, +0.26 eV at +2, +0.13 eV at +2 with the electron trapped, +0.04 eV at +1, 0.00 eV at 0 and −0.01 eV at −1. The results include those changes, while the structures are the first cell's. Any other charge takes the change of the nearest one that was repeated without a trapped carrier. Counting from the valence-band top, the first cell alone gave (+3/+2) at 4.52 eV; (+2/+1) at 4.61 eV; (+1/0) at 4.76 eV; (0/−1) at 4.94 eV. A still larger cell might move (+2/+1) and the formation energy by up to as much again, either way.", "At the level (+3/+2) the electron is localised on a single Zr (one with 7 O neighbours). Its energy is taken from the orbital that it fills, in the distorted cell with that orbital empty, since r²SCAN would spread it out, and moves with the conduction-band bottom from r²SCAN to HSE06.", "At a charge of +3, it has 6 O at 1.81 to 1.97 Å, and one O atom has moved 0.8 Å towards it. At a charge of +1, it has 5 O at 1.80 to 1.96 Å. At a charge of 0, with one unpaired electron and 65% of the atoms' spin on one Zr, it has 5 O at 1.82 to 1.99 Å. At a charge of −1, it has 5 O at 1.83 to 1.98 Å. At a charge of +2 the defect has the localised electron. 57% of its orbital is on one Zr, with 13% on one Hf nearby. The Zr's 7 bonds to O, of 2.01 to 2.66 Å, change by between −0.03 and +0.26 Å. The Zr moves 0.19 Å relative to those neighbours.", "These energies put the crystal 19 meV per atom above its competing phases of other formulas, which is within the functional's error, so it is taken as level with them, which narrows the chemical potentials' range or fixes them. From its element at 0 K, whatever else that would form, it costs 0.49 eV less.", "At a charge of +2 the defect can capture a hole from the valence-band top, which frees 4.45 eV. The atoms then move, by 3.1 amu^½ Å in mass-weighted distance, and give 1.09 eV to phonons, so the emission peaks at 3.36 eV. That relaxation includes its change of +0.01 eV from the first supercell to the larger one in r²SCAN, since that cell changed the two charges' energies unequally. Of the first supercell's 1.08 eV, 0.31 eV is the correction for the cell's size, mostly for the ions' polarisation beyond it. The motion and its forces are only those within the cell. By the forces that set off that motion, the phonons' mean energy is 61 meV, and so the Huang–Rhys factor is 18. That makes the band 0.61 eV wide at half its height in the cold, and 0.67 eV at 300 K. The two states' parabolas cross 2.6 eV up, which is the classical barrier to capture without light. Any error in HSE06's gap passes into these energies. Stiff modes rule the phonons' mean energy, so the Huang–Rhys factor is a lower bound. The hole is taken from its band's edge, though by this method it first traps itself in this crystal, by 0.58 eV, which would lower the zero-phonon line by as much. In our tests of an earlier version of this method in GaN, emission peaks were 0.15 to 0.9 eV too low, or 4 to 26% of its gap.", "By this method an electron also traps itself in the perfect crystal, by 0.38 eV, so no more than the rest of its depth binds it to the defect.", "O₂ is taken as no richer than at 1000 K and 1 bar, and all else is at 0 K. With the Fermi level less than 2.76 eV above the valence-band top its energy is below zero, so it would form until it had pushed the Fermi level back.", "The charges +2, +1 and 0 are stable by 0.12 eV at most, which is within this method's error, so they may not all be stable. HSE06 often makes so wide a gap too narrow, by a few tenths of an eV or, in the widest, by over 2 eV, so levels may lie further from one edge or both than is given, and one just inside the true gap may be missed. The edges' error also passes into the formation energies of charged states, and of those with a shallow or localised carrier.", "The chemical potentials rest on energies at 0 K in r²SCAN, by our DFT code, of the elements, the host and any competing phases, each relaxed within its symmetry and searched for lower magnetic states in small cells. Those phases were picked from lists of known and predicted crystals by earlier calculations and learned potentials' estimates, so one may have been missed. Unmeasured cells that seem to be only the host with a little of the guest weren't counted.", "Between the charges +1 and 0 this Al's Bader charge changes by only 0.03 e, so the carriers that make that difference probably lie mostly on the host's atoms.", "Between the charges 0 and −1 this Al's Bader charge changes by only 0.05 e, so the carriers that make that difference probably lie mostly on the host's atoms."], "on HSE06": ["Our DFT code then relaxed the perfect cell and six of the defect's structures in HSE06, on the same lattice. The perfect cell's atoms moved by up to 0.02 Å, which gained 0.13 eV, and the defect's structures were given the same moves beforehand. The valence-band top and the gap of 5.74 eV are HSE06's by our DFT code for the crystal's own cell, whose atoms were relaxed likewise, but on a k-mesh and with its symmetry kept. That widened the gap by 0.03 eV.", "At each structure's end our DFT code searched for a lower electronic state, with the net spin free. The atoms were held in that search, so it can miss a state that is lower only once they have moved. For the states that count it found none more than 0.03 eV lower.", "With r²SCAN, VASP also relaxed the states that are stable or nearly so in a larger supercell, of 192 atoms whose images lie 14.3 Å apart, and corrected them likewise. That changed their energies by +0.25 eV at +3, +0.13 eV at +2, +0.04 eV at +1, 0.00 eV at 0 and −0.01 eV at −1. HSE06 wasn't run in that cell, and its energies at those charges are given the same changes. A still larger cell might move a level by up to as much again, either way. Any other charge takes the change of the nearest one that was repeated without a trapped carrier. Where its own electron is spread and not trapped, that state takes the change of the one without it.", "As the Fermi level rises through the gap, the defect's charge goes from +3 to +2, then +1, then 0, then −1. (+3/+2) lies 4.50 eV above the valence-band top and 1.24 eV below the conduction-band bottom. (+2/+1) lies 4.65 eV above the valence-band top and 1.09 eV below the conduction-band bottom. (+1/0) lies 4.82 eV above the valence-band top and 0.92 eV below the conduction-band bottom. (0/−1) lies 4.91 eV above the valence-band top and 0.83 eV below the conduction-band bottom.", "Counting from the valence-band top, the study from r²SCAN's energies, in HSE06's gap of 5.71 eV on r²SCAN's structure, has (+3/+2) at 4.45 eV; (+2/+1) at 4.48 eV; (+1/0) at 4.71 eV; (0/−1) at 4.92 eV. That study's energy at a charge of +2 isn't plain r²SCAN's, whose self-interaction tends to spread a carrier. The trapped electron's energy is taken from its orbital, as calculated in the same structure without that carrier.", "At a charge of +3, it has 6 O at 1.80 to 1.97 Å, and one O atom has moved 0.8 Å towards it. At a charge of +2, with one unpaired electron and 64% of the atoms' spin on two Zr, it has 6 O at 1.83 to 1.96 Å, and one O atom has moved 0.9 Å towards it. At a charge of +1, it has 5 O at 1.80 to 1.97 Å. At a charge of 0, with one unpaired electron and 56% of the atoms' spin on one Zr, it has 5 O at 1.81 to 2.02 Å. At a charge of −1, it has 5 O at 1.83 to 1.96 Å.", "The defect's own relaxation in HSE06 gained 0.02 eV at +3, 0.03 eV at +2, 0.01 eV at +1, 0.03 eV at 0 and 0.03 eV at −1. With self-interaction taken out, the study in r²SCAN traps an electron 1.26 eV from the conduction-band bottom, at a charge of +2. Methods can differ by half an eV or more on such a carrier, even on one structure.", "At a charge of +2 the defect can capture a hole from the valence-band top, which frees 4.50 eV. The atoms then rearrange, by 21.1 amu^½ Å in mass-weighted distance, and give 0.95 eV to phonons, so the emission peaks at 3.55 eV. Of that relaxation, 0.16 eV is the correction for the cell's size, mostly for the ions' polarisation beyond it. The motion and its forces are only those within the cell. An atom moves by 1.5 Å or more, even to the nearest copy of the final structure. Any error in HSE06's gap passes into these energies. One pair of parabolas doesn't describe so long a move, so the phonons' energy, the Huang–Rhys factor and the barrier can't be trusted. This hybrid's light, as it's calculated here, wasn't checked against measurement.", "The charges +2, +1 and 0 are stable by 0.08 eV at most, which is within this method's error, so they may not all be stable. HSE06 often makes so wide a gap too narrow, by a few tenths of an eV or, in the widest, by over 2 eV, so levels may lie further from one edge or both than is given, and one just inside the true gap may be missed."], "on DD-RSH-CAM": ["Our DFT code then relaxed the perfect cell and six of the defect's structures in DD-RSH-CAM, on the same lattice. The perfect cell's atoms moved by up to 0.06 Å, which gained 0.25 eV, and the defect's structures were given the same moves beforehand. The valence-band top and the gap of 6.72 eV are DD-RSH-CAM's by our DFT code for the crystal's own cell, whose atoms were relaxed likewise, but on a k-mesh and with its symmetry kept. That widened the gap by 0.06 eV. DD-RSH-CAM's share of exact exchange falls from 100% at short range to 20% at long range, which is the inverse of the crystal's electronic permittivity, and is half way between at 0.3 Å. Where a band edge is made of d levels whose shell isn't full, DD-RSH-CAM's gap can be far too wide: by 1 to 3 eV in the monoxides from MnO to NiO (Liu et al., 2020, J. Phys.: Condens. Matter 32, 015502). In our tests it is 0.7 eV too wide in TiO₂, whose shell is empty, and in LiCoO₂, whose cobalt has no moment, it is 6.5 eV where HSE06 gives 4.2.", "At each structure's end our DFT code searched for a lower electronic state, with the net spin free. The atoms were held in that search, so it can miss a state that is lower only once they have moved. For the states that count it found none more than 0.03 eV lower.", "With r²SCAN, VASP also relaxed the states that are stable or nearly so in a larger supercell, of 192 atoms whose images lie 14.3 Å apart, and corrected them likewise. That changed their energies by +0.25 eV at +3, +0.13 eV at +2, +0.04 eV at +1, 0.00 eV at 0 and −0.01 eV at −1. DD-RSH-CAM wasn't run in that cell, and its energies at those charges are given the same changes. A still larger cell might move a level by up to as much again, either way. Any other charge takes the change of the nearest one that was repeated without a trapped carrier. Where its own electron is spread and not trapped, that state takes the change of the one without it.", "As the Fermi level rises through the gap, the defect's charge goes from +3 to +2, then 0, then −1. (+3/+2) lies 5.20 eV above the valence-band top and 1.52 eV below the conduction-band bottom. (+2/0) lies 5.50 eV above the valence-band top and 1.22 eV below the conduction-band bottom. It takes more than one electron at once, but there the charge +1 lies 0.05 eV higher, so near that a negative U isn't shown. (0/−1) lies 5.59 eV above the valence-band top and 1.14 eV below the conduction-band bottom.", "Counting from the valence-band top, the study from r²SCAN's energies, in HSE06's gap of 5.7 eV, has (+3/+2) at 4.45 eV; (+2/+1) at 4.48 eV; (+1/0) at 4.71 eV; (0/−1) at 4.92 eV. That puts (+3/+2) 1.26 eV, (+2/+1) 1.23 eV, (+1/0) 0.99 eV and (0/−1) 0.78 eV below HSE06's conduction-band bottom. That study's energy at a charge of +2 isn't plain r²SCAN's, whose self-interaction tends to spread a carrier. The trapped electron's energy is taken from its orbital, as calculated in the same structure without that carrier.", "At a charge of +3, it has 6 O at 1.80 to 1.95 Å, and one O atom has moved 0.8 Å towards it. At a charge of +2, with one unpaired electron and 64% of the atoms' spin on two Zr, it has 6 O at 1.82 to 1.94 Å, and one O atom has moved 0.9 Å towards it. At a charge of 0, with one unpaired electron and 58% of the atoms' spin on one Zr, it has 5 O at 1.81 to 2.03 Å. At a charge of −1, it has 5 O at 1.82 to 1.94 Å.", "The defect's own relaxation in DD-RSH-CAM gained 0.09 eV at +3, 0.11 eV at +2, 0.06 eV at +1, 0.06 eV at 0 and 0.12 eV at −1. With self-interaction taken out, the study in r²SCAN traps an electron 1.26 eV from the conduction-band bottom, at a charge of +2. Methods can differ by half an eV or more on such a carrier, even on one structure.", "At a charge of +2 the defect can capture a hole from the valence-band top, which frees 5.20 eV. The atoms then rearrange, by 21.2 amu^½ Å in mass-weighted distance, and give 0.99 eV to phonons, so the emission peaks at 4.21 eV. Of that relaxation, 0.18 eV is the correction for the cell's size, mostly for the ions' polarisation beyond it. The motion and its forces are only those within the cell. An atom moves by 1.5 Å or more, even to the nearest copy of the final structure. Any error in DD-RSH-CAM's gap passes into these energies. One pair of parabolas doesn't describe so long a move, so the phonons' energy, the Huang–Rhys factor and the barrier can't be trusted. This hybrid's light, as it's calculated here, wasn't checked against measurement."]}, "run_times": ["HSE06 single point, with a search for lower states, in our DFT code (96 atoms): 25 s on one H100.", "HSE06 relaxation, with a search for lower states, in our DFT code (96 atoms): 19 s on one H200.", "HSE06 band edges of the host in our DFT code (12 atoms): 17 s on 16 vCPUs (AMD EPYC).", "HSE06 relaxation of the host's own cell in our DFT code (12 atoms): 60 s on 8 vCPUs (Intel Xeon).", "HSE06 band edges of the host in our DFT code (12 atoms): 54 s on 8 vCPUs (Intel Xeon).", "HSE06 relaxation, with a search for lower states, in our DFT code, 7 runs (97 atoms): 866 to 3,375 s each on 8 vCPUs (AMD EPYC, Intel Xeon).", "DD-RSH-CAM single point, with a search for lower states, in our DFT code (96 atoms): 37 s on one H200.", "DD-RSH-CAM relaxation, with a search for lower states, in our DFT code (96 atoms): 30 s on one H200.", "DD-RSH-CAM band edges of the host in our DFT code (12 atoms): 31 s on 16 vCPUs (AMD EPYC).", "DD-RSH-CAM relaxation of the host's own cell in our DFT code (12 atoms): 119 s on 8 vCPUs (AMD EPYC).", "DD-RSH-CAM band edges of the host in our DFT code (12 atoms): 67 s on 8 vCPUs (AMD EPYC).", "DD-RSH-CAM relaxation, with a search for lower states, in our DFT code, 7 runs (97 atoms): 2,369 to 7,281 s each on 8 vCPUs (AMD EPYC, Intel Xeon).", "HSE06 single point, with a search for lower states, in our DFT code (97 atoms): 352 s on 8 vCPUs (Intel Xeon).", "DD-RSH-CAM single point, with a search for lower states, in our DFT code (97 atoms): 419 s on 8 vCPUs (AMD EPYC).", "HSE06 single point of a reference in our DFT code (1 atoms): 11 s on 8 vCPUs (AMD EPYC).", "r²SCAN single point, with a search for lower states, in our DFT code, 6 runs (96 to 97 atoms): 91 to 269 s each on 8 vCPUs (AMD EPYC, Intel Xeon).", "r²SCAN single point of a reference in our DFT code (1 atoms): 3 s on 8 vCPUs (AMD EPYC).", "G₀W₀ of the host in our DFT code (12 atoms): 27 s on 16 vCPUs (AMD EPYC).", "G₀W₀ of a doped supercell in our DFT code, 2 runs (97 atoms): 160 to 162 s each on 16 vCPUs (Intel Xeon)."]}